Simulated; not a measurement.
{"what": "The passage of one Ni atom through monolayer 1H-WSe₂ with one W vacancy.", "series": ["Metals through monolayer 1H-WSe₂ with one W vacancy (the metal changes)", "Ni through openings in monolayer 1H-WSe₂ (the opening changes)", "Ni through sheets with one metal vacancy (the sheet changes)"], "method": "Plane-wave PAW DFT in our DFT code, with a smooth cutoff about 480 eV, Gaussian smearing of 0.01 eV, a dipole correction and a search for lower electronic states at each minimum and top. Structures, and every value that names no other method, are from r²SCAN+rVV10 on Γ alone, at its own lattice constant. The values of HSE06+rVV10, rev-vdW-DF2, RPBE are single points at those structures, and not their own minima or saddles. HSE06's rVV10 has our DFT code's own fitted damping. RPBE has no dispersion. Each value under energies includes the change that r²SCAN+rVV10 gave on a Γ-centred 3×3 k-mesh. The periodic cell is neutral, with one guest, and the sheet free-standing, with no substrate, metal film or field. Energies are static, with no zero-point or thermal terms, and with collinear spin and no spin–orbit coupling.", "search": "The learned potential PET-MAD-S 1.6 proposed the structures: it dropped the atom on up to ten spots of each face (or of one, where they're alike) and put it at 16 random places in the sheet, all within 2.5 Å of the defect's middle, and relaxed 1 way through, of which 1 had its minima relaxed in DFT. The minima and tops given here were then relaxed in r²SCAN+rVV10, with every atom free and the cell fixed, the tops by a climbing elastic band. The atom was also dropped into the widest channel in r²SCAN+rVV10 itself. The path is the lowest over all those hops, which may be joined through copies by symmetry. Hops that looked far lower than the highest weren't climbed. No path was tried on which the atom stays behind in place of one of the sheet's, so a lower route may exist.", "lab_check": "The barriers are unchecked, as we found no measured one for a metal's passage through a known opening. Against related measurements, mostly on supported sheets or bulk crystals, r²SCAN+rVV10 missed two of our marks. Taking a top under the free atom's energy plus 0.3 eV as passable, it gave 4 of 5 reported outcomes (3 of them inferred with DFT's help), but not the only one that was blocked, Au at bilayer silica. For K on graphene it gave a binding 46% (0.46 eV) stronger, and a height just over 7% lower, than those on graphite, against marks of 25% and 7%. It met our marks on 6 bond lengths in graphene's holes (1.2% off on average; 4 are EXAFS fits of N-doped carbon powders) and on adatoms' sites and magnetism (5 of 6 right, but not Co's site).", "known_errors": "The search can miss a lower path or minimum. A second one, with other random starts and twice the effort, moved 5 of 58 random cases' barriers by over 0.1 eV: one down by 0.4 eV (53%), and four up by 8 to 14%. Another learned potential led DFT to a barrier over 0.1 eV lower in 2 of 27 (by 4 to 5%), and to such a deeper minimum in 1 of 28 (by 7% of its binding). Cells about twice as large moved 10 barriers by 0.05 eV on average (1.5% of their mean, but 45% of the smallest), and their binding energies by up to 7%, though the cases that depend most on the k-mesh weren't among them. In 4 cases VASP, on the same structures, differed by up to 0.02 eV in the barrier (at most 8%) and up to 0.13 eV in the binding energy (29% of that one).", "definitions": "A minimum counts if the guest has pulled none of the sheet's atoms from its place and lies within 3.3 Å of the defect's axis, or else only where no other was found. A landing is the lowest such one that an atom dropped from that side relaxed into, which can lie within the sheet, or at which the proposed paths stopped at over 2.2 Å from the middle on that side, if the way from there has the same top. A barrier is the path's top over that landing, so it leaves out the energy to get away again afterwards. The binding energy is the free atom's and the empty sheet's, less that of the deepest minimum that counts, which needn't lie on the path. A height is over the sheet's middle plane, as that lies about the atom. The solid metal is fcc Ni.", "doubts": ["Some of these results are doubtful; see the notes after them."], "empty_sheet": {"cell": "W26Se54", "unstrained_lattice_constant_A": 3.299, "faces_are_alike": false, "widest_straight_channel_radius_to_the_nuclei_A": 1.87, "cell_moment_muB": {"r²SCAN+rVV10": 0.0, "HSE06+rVV10": 0.0, "rev-vdW-DF2": 0.0, "RPBE": 0.0}, "highest_filled_and_lowest_empty_level_from_the_upper_vacuum_eV": {"r²SCAN+rVV10": [-5.15, -4.73], "HSE06+rVV10": [-5.41, -4.64]}, "about": "This is the lowest form that was found from starts near the plain cut. One whose atoms have hopped to other sites could be lower.", "largest_move_as_the_opening_relaxed_A": 0.28}, "free_atom_moment_muB": {"r²SCAN+rVV10": 2.0, "HSE06+rVV10": 2.0, "rev-vdW-DF2": 2.0, "RPBE": 2.0}, "outcome": "In r²SCAN+rVV10 the cell's moment is 0 μB at the upper landing and 4 at the top, so the barrier assumes that the spin changes freely on the way. In r²SCAN+rVV10 the opening holds the atom 4.4 eV more tightly than the perfect sheet does, so getting away costs more than passing.", "energies": {"barrier_from_above_eV": {"r²SCAN+rVV10": 0.35, "HSE06+rVV10": 0.3, "rev-vdW-DF2": 0.4, "RPBE": 0.35}, "barrier_from_below_eV": {"r²SCAN+rVV10": 0.35, "HSE06+rVV10": 0.3, "rev-vdW-DF2": 0.4, "RPBE": 0.35}, "binding_energy_eV": {"r²SCAN+rVV10": 7.0, "HSE06+rVV10": 6.42, "rev-vdW-DF2": 6.76, "RPBE": 5.9}, "top_over_the_free_atom_eV": {"r²SCAN+rVV10": -6.65, "HSE06+rVV10": -6.13, "rev-vdW-DF2": -6.36, "RPBE": -5.55}, "deepest_minimum_over_the_solid_metal_eV": {"r²SCAN+rVV10": -2.15}, "top_over_the_solid_metal_eV": {"r²SCAN+rVV10": -1.8}, "deepest_minimum_over_an_adatom_on_the_perfect_sheet_eV": {"r²SCAN+rVV10": -4.4, "HSE06+rVV10": -4.64, "rev-vdW-DF2": -3.98, "RPBE": -3.89}, "top_over_an_adatom_on_the_perfect_sheet_eV": {"r²SCAN+rVV10": -4.05, "HSE06+rVV10": -4.34, "rev-vdW-DF2": -3.58, "RPBE": -3.54}}, "agreement": {"barrier_from_above": "The 4 functionals span 0.10 eV (29% of r²SCAN+rVV10's value), and agree on the sign.", "binding_energy": "The 4 functionals span 1.10 eV (16% of r²SCAN+rVV10's value), and agree on the sign.", "top_over_the_free_atom": "The 4 functionals span 1.10 eV (17% of r²SCAN+rVV10's value), and agree on the sign."}, "rates": {"about": "log₁₀ of the passages a second of an atom at the upper landing, by Arrhenius's law with an assumed, and not calculated, attempt frequency of 10¹³ per second. It leaves out getting away on the far side, and the atom's leaving by easier ways.", "at_100_C": {"r²SCAN+rVV10": 8.3, "HSE06+rVV10": 8.9, "rev-vdW-DF2": 7.6, "RPBE": 8.3, "spread_in_decades": 1.4}, "at_400_C": {"r²SCAN+rVV10": 10.4, "HSE06+rVV10": 10.8, "rev-vdW-DF2": 10.0, "RPBE": 10.4, "spread_in_decades": 0.7}}, "landing_from_above": {"height_A": 0.23, "nearest_neighbours_A": {"Se": [2.32, 2.32, 2.34, 2.34, 2.54], "W": [2.86, 2.86]}, "guest_hirshfeld_moment_muB": 0.0, "guest_bader_charge_e": 0.39, "largest_move_of_a_sheet_atom_A": 0.68, "cell_moment_muB": {"r²SCAN+rVV10": 0.0, "HSE06+rVV10": 0.0, "rev-vdW-DF2": 0.0, "RPBE": 0.0}, "highest_filled_and_lowest_empty_level_from_the_upper_vacuum_eV": {"r²SCAN+rVV10": [-5.02, -4.47], "HSE06+rVV10": [-5.29, -4.31]}}, "landing_from_below": {"height_A": -0.23, "nearest_neighbours_A": {"Se": [2.32, 2.32, 2.33, 2.33, 2.53], "W": [2.86, 2.86]}, "guest_hirshfeld_moment_muB": 0.0, "guest_bader_charge_e": 0.39, "largest_move_of_a_sheet_atom_A": 0.56, "cell_moment_muB": {"r²SCAN+rVV10": 0.0, "HSE06+rVV10": 0.0, "rev-vdW-DF2": 0.0, "RPBE": 0.0}, "highest_filled_and_lowest_empty_level_from_the_upper_vacuum_eV": {"r²SCAN+rVV10": [-5.06, -4.51], "HSE06+rVV10": [-5.33, -4.35]}}, "top_of_the_path": {"height_A": 0.0, "nearest_neighbours_A": {"Se": [2.36, 2.36, 2.5, 2.5, 2.52, 2.52]}, "guest_hirshfeld_moment_muB": 0.83, "guest_bader_charge_e": 0.52, "largest_move_of_a_sheet_atom_A": 0.35, "cell_moment_muB": {"r²SCAN+rVV10": 4.0, "HSE06+rVV10": 4.0, "rev-vdW-DF2": 4.0, "RPBE": 4.0}, "highest_filled_and_lowest_empty_level_from_the_upper_vacuum_eV": {"r²SCAN+rVV10": [-4.93, -4.68], "HSE06+rVV10": [-5.21, -4.53]}, "energy_of_bending_the_sheet_alone_eV": 0.3}, "path": {"about": "From above to below, in r²SCAN+rVV10, without the finer mesh. Energies count from the landing from above, and the images' include the smearing's entropy.", "steps": [{"minimum_eV": 0.0, "height_A": 0.23, "nearest_neighbours_A": {"Se": [2.32, 2.32, 2.34, 2.34, 2.54], "W": [2.86, 2.86]}}, {"hop": "climbed", "top_eV": 0.38, "images_height_A": [0.23, -0.11, 0.0, 0.09, -0.22], "images_eV": [0.0, 0.08, 0.47, 0.1, 0.0], "images_cell_moment_muB": [0.0, 0.0, 2.0, 0.0, 0.0]}, {"minimum_eV": 0.0, "height_A": -0.23, "nearest_neighbours_A": {"Se": [2.32, 2.32, 2.33, 2.33, 2.53], "W": [2.86, 2.86]}}], "crosses_this_far_from_the_axis_A": 0.1}, "structures": {"about": "Cartesian positions in Å, from r²SCAN+rVV10, of the guest and of 24 of the sheet's atoms about its way.", "cell": [[14.846, 8.572, 0.0], [-14.846, 8.572, 0.0], [0.0, 0.0, 17.0]], "empty": ["W 3.34 -0.06 0.00", "Se -3.28 1.87 1.69", "Se -3.23 1.89 -1.60", "Se 1.62 -0.92 1.52", "Se 1.77 -1.02 -1.77", "W -1.61 2.90 0.11", "Se 0.00 2.09 1.87", "Se 0.00 1.78 -1.42", "Se -1.64 4.77 -1.61", "W 1.61 2.90 0.11", "Se 3.28 1.87 1.69", "Se 3.23 1.90 -1.60", "Se 1.64 4.77 -1.61", "W -1.73 -2.85 -0.11", "Se 0.00 -3.72 1.54", "Se 0.00 -3.79 -1.74", "W 1.73 -2.85 -0.12", "Se 3.31 -3.81 1.62", "Se -3.31 -3.81 1.62", "Se -4.99 -0.98 1.66", "Se -4.99 -0.96 -1.69", "W -3.34 -0.06 0.00", "Se -1.63 -0.92 1.52", "Se -1.76 -1.02 -1.76"], "landing_from_above": ["Ni 0.00 -0.61 0.27", "W 3.39 0.01 0.03", "Se -3.25 1.94 1.61", "Se -3.32 1.88 -1.71", "Se 1.74 -1.00 1.75", "Se 1.57 -0.89 -1.44", "W -1.65 2.90 -0.15", "Se 0.00 1.69 1.33", "Se 0.00 2.10 -1.90", "Se -1.67 4.84 -1.75", "W 1.65 2.90 -0.15", "Se 3.25 1.94 1.61", "Se 3.32 1.88 -1.71", "Se 1.67 4.84 -1.75", "W -1.72 -2.90 0.10", "Se 0.00 -3.84 1.74", "Se 0.00 -3.78 -1.57", "W 1.72 -2.90 0.10", "Se 3.36 -3.86 1.74", "Se -3.36 -3.86 1.74", "Se -4.99 -0.96 1.71", "Se -4.96 -0.98 -1.66", "W -3.39 0.01 0.03", "Se -1.74 -1.00 1.75", "Se -1.57 -0.89 -1.44"], "landing_from_below": ["Ni -0.53 0.31 -0.27", "W 3.34 -0.02 0.15", "Se -3.27 1.89 1.57", "Se -3.32 1.92 -1.74", "Se 1.82 -1.05 1.90", "Se 1.46 -0.84 -1.33", "W -1.65 2.93 -0.10", "Se 0.01 1.80 1.44", "Se 0.00 2.01 -1.75", "Se -1.66 4.83 -1.74", "W 1.70 2.93 -0.03", "Se 3.29 1.94 1.71", "Se 3.31 1.84 -1.61", "Se 1.66 4.80 -1.71", "W -1.68 -2.94 -0.03", "Se -0.03 -3.82 1.71", "Se 0.06 -3.79 -1.61", "W 1.69 -2.88 0.15", "Se 3.35 -3.87 1.75", "Se -3.33 -3.80 1.66", "Se -4.95 -0.95 1.63", "Se -5.02 -0.98 -1.74", "W -3.37 -0.04 -0.10", "Se -1.56 -0.91 1.44", "Se -1.74 -1.00 -1.75"], "top_of_the_path": ["Ni -0.07 -0.05 0.00", "W 3.37 -0.01 0.00", "Se -3.30 1.91 1.66", "Se -3.30 1.91 -1.66", "Se 1.64 -0.96 1.59", "Se 1.64 -0.96 -1.59", "W -1.69 2.95 0.00", "Se -0.02 1.89 1.59", "Se -0.02 1.90 -1.59", "Se -1.65 4.80 -1.69", "W 1.68 2.92 0.00", "Se 3.29 1.90 1.66", "Se 3.29 1.90 -1.66", "Se 1.64 4.78 -1.69", "W -1.68 -2.93 0.00", "Se 0.01 -3.82 1.67", "Se 0.01 -3.82 -1.67", "W 1.69 -2.93 0.00", "Se 3.33 -3.83 1.68", "Se -3.32 -3.81 1.69", "Se -4.97 -0.97 1.70", "Se -4.97 -0.97 -1.70", "W -3.39 0.00 0.00", "Se -1.61 -0.92 1.56", "Se -1.61 -0.92 -1.56"]}, "notes_on_the_results": {"doubts": ["The program couldn't confirm that the top is a first-order saddle.", "At the top an electronic state lies 0.09 eV under the one that the band followed. Its energy is given, though the structure isn't that state's own saddle."]}, "run_times": ["relaxation with r²SCAN+rVV10 in our DFT code (3 atoms): 8 s on 8 vCPUs (AMD EPYC).", "starting structures, relaxed by the learned potential PET-MAD-S 1.6 (80 atoms): 45 s on 4 vCPUs (AMD EPYC).", "r²SCAN+rVV10 relaxations in our DFT code, with searches for lower electronic states, 28 runs (80 to 81 atoms): 159 to 1,829 s each on 16 vCPUs (AMD EPYC, Intel Xeon).", "a search for resting places and paths, by the learned potential PET-MAD-S 1.6 (81 atoms): 255 s on 8 vCPUs (AMD EPYC).", "r²SCAN+rVV10 climbing elastic band in our DFT code, with a search for lower electronic states at its top, 4 runs (81 atoms): 3,314 to 6,319 s each on 16 vCPUs (AMD EPYC, Intel Xeon).", "single points in our DFT code, with searches for lower electronic states, by r²SCAN+rVV10, rev-vdW-DF2, RPBE, 5 runs (1 to 81 atoms): 107 to 2,467 s each on 16 vCPUs (AMD EPYC, Intel Xeon).", "HSE06+rVV10 single point in our DFT code, started from r²SCAN+rVV10's, with searches for lower electronic states, 5 runs (1 to 81 atoms): 30 to 79 s each on one H200.", "single points in our DFT code, with searches for lower electronic states, by r²SCAN+rVV10 (80 atoms): 735 s on 16 vCPUs (AMD EPYC).", "r²SCAN+rVV10 relaxation of the solid metal in our DFT code (1 atoms): 8 s on 8 vCPUs (AMD EPYC)."]}